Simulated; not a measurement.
{"formula": "BaPd4BiAs2", "space_group": "P4/mmm", "property": "Bader charges", "method": {"name": "r²SCAN, with Bader's analysis of the density", "program": "our DFT code", "known_error": "In our tests on over 100 crystals, our DFT code's and VASP's mean charges of an element differed by 0.01 e in the median, and by about 0.3 e at most, in perchlorates, where our DFT code's match a calculation with all the electrons."}, "notes": ["A Bader charge is not an oxidation state: in a salt it's usually smaller, and in an alloy it also counts how the atoms share the space.", "Our own script averages the atoms' charges, and gives any maximum of the density on a bond between two like atoms of a non-metal or metalloid to those atoms.", "Electrons between the atoms, as in an electride, count as an atom's unless the density has a maximum there.", "The values leave out spin–orbit coupling."], "structure": {"cell": {"a": 4.284, "c": 9.734}, "sites": [["Ba", "1a", 0, 0, 0], ["Pd", "4i", 0, 0.5, 0.3129], ["Bi", "1b", 0, 0, 0.5], ["As", "2h", 0.5, 0.5, 0.1873]], "relaxed_in": "r²SCAN", "starting_structure": "a calculated one from the Alexandria database"}, "values": {"mean_charges_e": {"Ba": 1.38, "Pd": -0.28, "Bi": 0.53, "As": -0.4}, "mean_basin_volumes_Å3": {"Ba": 27.2, "Pd": 20.4, "Bi": 22.9, "As": 23.5}}, "ground_state": {"method": "r²SCAN", "program": "our DFT code", "energy_above_hull_meV_per_atom": 90, "magnetic_order": "none"}, "run_times": {"this_property": ["Our DFT code, r²SCAN single point with Bader charges (8 atoms, 486 k-points): 22 s on 4 vCPUs (Intel Xeon)."]}}